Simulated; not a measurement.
{"formula": "CuCrZrS4", "space_group": "P2/m", "property": "electric field gradients and quadrupole couplings", "method": {"name": "r²SCAN", "program": "dft", "known_error": "In our tests on 74 crystals, none a known magnet or with a U, 83 quadrupole couplings lay typically 10% from the measured ones, but small ones can be far off, and in four salts with nearly degenerate d orbitals Fe's Mössbauer splittings were mostly 1.6 to 3 times too large."}, "notes": ["The gradients are for atoms at rest. Vzz is the tensor's principal value of largest size. A coupling is the size of eQVzz/h, for the isotope's tabulated quadrupole moment Q (Stone, IAEA, INDC(NDS)-0833, 2021). A site's number counts its element's sites in the structure's order.", "The gradients are those of the magnetic state, whose order, uneven filling of the orbitals or slight distortion can give a site a gradient or an asymmetry that the structure's symmetry forbids. Where it makes a site's atoms differ, the largest is given. An NQR line leaves out the hyperfine field of that order, which would split it.", "The remaining notes are on the crystal's structure and ground state.", "r²SCAN can choose the wrong magnetic order, or give one to a crystal that really has none."], "caution": "Some of these results are doubtful; see the notes after them.", "structure": {"cell": {"a": 6.084, "b": 3.594, "c": 11.688, "beta": 91.95}, "sites": [["Cu", "1a", 0, 0, 0], ["Cu", "1h", 0.5, 0.5, 0.5], ["Cr", "2m", 0.0164, 0, 0.2579], ["Zr", "2n", 0.4967, 0.5, 0.243], ["S", "2m", 0.3175, 0, 0.1192], ["S", "2m", 0.3149, 0, 0.6281], ["S", "2n", 0.143, 0.5, 0.8632], ["S", "2n", 0.1747, 0.5, 0.3744]], "relaxed_in": "r²SCAN", "starting_structure": "a calculated one from the Materials Project"}, "values": {"sites": {"Cu1": {"Vzz_1e21_V_per_m2": 1.09, "asymmetry": 0.5, "Vzz_axis": "at 79° to its shortest bond (to S)", "isotope": "63Cu", "quadrupole_coupling_size_MHz": 5.8, "highest_NQR_line_MHz": 3.02}, "Cu2": {"Vzz_1e21_V_per_m2": -2.73, "asymmetry": 0.39, "Vzz_axis": "at 17° to its shortest bond (to S)", "isotope": "63Cu", "quadrupole_coupling_size_MHz": 14.5, "highest_NQR_line_MHz": 7.45}, "Cr": {"Vzz_1e21_V_per_m2": 1.29, "asymmetry": 0.25, "isotope": "53Cr", "quadrupole_coupling_size_MHz": 4.66, "highest_NQR_line_MHz": 2.36}, "Zr": {"Vzz_1e21_V_per_m2": 2.37, "asymmetry": 0.23, "isotope": "91Zr", "quadrupole_coupling_size_MHz": 10.1, "highest_NQR_line_MHz": 3.0}, "S1": {"Vzz_1e21_V_per_m2": -4.71, "asymmetry": 0.78, "isotope": "33S", "quadrupole_coupling_size_MHz": 7.9, "highest_NQR_line_MHz": 4.34}, "S2": {"Vzz_1e21_V_per_m2": 4.07, "asymmetry": 0.73, "isotope": "33S", "quadrupole_coupling_size_MHz": 6.83, "highest_NQR_line_MHz": 3.71}, "S3": {"Vzz_1e21_V_per_m2": -4.93, "asymmetry": 0.86, "isotope": "33S", "quadrupole_coupling_size_MHz": 8.27, "highest_NQR_line_MHz": 4.62}, "S4": {"Vzz_1e21_V_per_m2": -7.22, "asymmetry": 0.38, "isotope": "33S", "quadrupole_coupling_size_MHz": 12.1, "highest_NQR_line_MHz": 6.19}}}, "ground_state": {"method": "r²SCAN", "program": "dft", "energy_above_hull_meV_per_atom": 85, "magnetic_order": "antiferromagnetic"}, "notes_on_the_results": {"notes": ["By Löwdin's projections, Cu1's d orbitals hold 9.74 electrons, and dxy + dx²−y² − (dxz + dyz)/2 − dz² is −0.02, with z along the axis of Vzz; Cu2's d orbitals hold 9.76 electrons, and dxy + dx²−y² − (dxz + dyz)/2 − dz² is +0.02, with z along the axis of Vzz. These counts move charge from anions to cations, so they compare only between sites with like neighbours, and to about 0.03 electron. A positive imbalance makes Vzz more positive, but uneven p orbitals, which aren't counted, often outweigh it.", "Where the asymmetry is near 1, Vzz's sign and axis say little.", "The remaining notes are on the crystal's structure and ground state.", "The crystal lies 85 meV per atom above another structure of this formula, one from the Materials Project in space group Imma.", "Without a U, the gap in r²SCAN of a compound with moments on an open d shell can be several times too narrow."]}, "run_times": {"this_property": ["r²SCAN single point with electric field gradients (28 atoms, 84 k-points, spin-polarised): 36 s on 16 vCPUs (Intel Xeon).", "r²SCAN single point (28 atoms, 84 k-points, spin-polarised): 63 s on 16 vCPUs (Intel Xeon).", "Together these used 26 vCPU-minutes."]}}